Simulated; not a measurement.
{"formula": "SrCd2F6", "space_group": "P-31m", "property": "band gap", "method": {"name": "HSE06, without phonons or spin–orbit coupling, but for the values that name the coupling", "program": "dft"}, "notes": ["HSE06's band edges were sought on its k-mesh, at points where the ground state's bands lie at or near their edges, and where its own levels pointed to a narrower gap. So a place that symmetry doesn't fix is usually taken from those bands, and is only rough.", "Coordinates of k are in the reciprocal axes of the conventional cell."], "structure": {"cell": {"a": 5.825, "c": 5.083}, "sites": [["Sr", "1a", 0, 0, 0], ["Cd", "2d", "1/3", "2/3", 0.5], ["F", "6k", 0.345, 0, 0.2718]], "relaxed_in": "r²SCAN", "starting_structure": "a calculated one from the Alexandria database"}, "values": {"band_gap_eV": 6.16, "gap_type": "indirect", "valence_top_at": "near k = (0.66, −0.33, 0.11)", "conduction_bottom_at": "Γ", "least_direct_gap_eV": 6.47, "least_direct_gap_at": "Γ", "band_gap_with_spin_orbit_eV": 6.15}, "ground_state": {"method": "r²SCAN", "program": "dft", "energy_above_hull_meV_per_atom": 77, "band_gap_eV": 4.76, "magnetic_order": "none"}, "notes_on_the_results": {"notes": ["The gap with spin–orbit coupling is HSE06's, less the 0.01 eV that the coupling takes from the gap in r²SCAN on this structure."], "on_the_method": {"known_error": "In our tests on 19 halides to which it gave over 6 eV, HSE06 was 2 eV narrower than the measured gap on average."}}, "run_times": {"this_property": ["HSE06 single point with band energies (9 atoms, 4×4×4 k-mesh, bands at 1 k-point): 14 s on 16 vCPUs (Intel Xeon).", "r²SCAN+SOC single point with band energies (9 atoms, 80 k-points, with a search for the band edges over many further k-points): 8 s on 16 vCPUs (Intel Xeon).", "Together these used 5.9 vCPU-minutes.", "Of these, the runs added for a study of the band edges with spin–orbit coupling (methods run: r²SCAN+SOC) used 2.1 vCPU-minutes.", "A calculation may also rest on runs that weren't added for it."]}}